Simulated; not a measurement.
{"guest": "Ni", "face": "Pd(100)", "about": "Ni in place of Pd, from the face inwards. That bears on whether it gathers at the face of a growing film of Pd, or is buried in it.", "method": "Plane-wave PAW DFT in VASP 6.6.1, with its usual datasets at 450 eV. rev-vdW-DF2 made the structures, from the proposals of the learned potential PET-MAD. RPBE, BEEF-vdW and r²SCAN+rVV10 are single points on those, with all lengths scaled to each one's own lattice. The face is an ideal one, in a small cell with no other defect, and energies are electronic unless they say otherwise. The slab is Pd48, 9.7 Å thick with its lowest 16 atoms held, in a cell of 0.61 nm² by 23.3 Å. Its k-mesh is 3×3 for structures and 5×5 for energies, which are extrapolated from a Gaussian smearing of 0.2 eV, and have a dipole correction. The slab's runs have no spin, and each state was tested for a magnet from one start in rev-vdW-DF2. Against rev-vdW-DF2's, lengths are +1.8% in RPBE, +1.8% in BEEF-vdW, -0.3% in r²SCAN+rVV10. The guest is counted from ferromagnetic solid Ni, and the atom that it replaces from solid Pd.", "search": "One Pd atom was replaced in each of 3 of its planes. At each site, PET-MAD relaxed 32 starts up to 1.5 Å off the site, and DFT the lowest one or two that stayed within 2.4 Å of it and left the other atoms on theirs. Any structure in which whole planes of the film had slid was set aside, even if lower, since these values are for the unfaulted film. The guest may be lower between the atoms, on top of the face, or where a neighbour has filled the site, none of which is sought here, and nor is any barrier.", "known_errors": ["Our check against measurements, mostly quoted ones, had only lone atoms in pure metals, with no halogen and only two on a lattice site. It added the interstitials' zero-point energies. For the deepest H's energy against the enthalpy of solution in the bulk, in 14 cases (H), rev-vdW-DF2 was off by a mean 0.11 eV (24% of their mean size), and by 21% in the changes between them, which met our mark. The first figure is 42% in RPBE, 52% in BEEF-vdW and 23% in r²SCAN+rVV10. For the face's state against the deepest, beside the enthalpy of segregation, in 15 cases (C, S, Si and H), rev-vdW-DF2 was off by a mean 0.29 eV (23% of their mean size), and by 56% in the changes between them, which missed our mark. The first figure is 25% in RPBE, 25% in BEEF-vdW and 30% in r²SCAN+rVV10. Those on a lattice site were off by 0.70 eV (50%) and 0.75 eV (79%), against measurements that we had marked beforehand as weak.", "In random samples, the differences between a case's states and tops moved by a mean 0.01 eV (1% of their mean size) and at most 0.10 eV, in 174 cases, with two more k-points each way in rev-vdW-DF2. Lone atoms' formation energies then moved by a mean 0.01 eV (1% of their mean size) and at most 0.14 eV, in 171 cases. The Bader charges' grid wasn't tested.", "Our DFT code, a second code with its own datasets, differed on the energies between states and tops by a mean 0.02 eV (1% of their mean size) and at most 0.14 eV, in 122 cases, and in r²SCAN+rVV10 by a mean 0.02 eV (1% of their mean size) and at most 0.15 eV, in 122 cases. It didn't repeat the formation energies.", "On lattice sites, a larger slab moved those differences in rev-vdW-DF2 by a mean 0.11 eV (13% of their mean size) and at most 0.53 eV, in 18 cases, and the formation energies by a mean 0.09 eV (5% of their mean size) and at most 0.59 eV, in 20 cases.", "Between the atoms, a larger slab moved those differences in rev-vdW-DF2 by a mean 0.08 eV (4% of their mean size) and at most 0.37 eV, in 9 cases, and the formation energies by a mean 0.05 eV (4% of their mean size) and at most 0.20 eV, in 9 cases.", "With three times the starts, on the same potential, 1 of 119 states and 1 of 15 tops were new or over 0.05 eV lower."], "sites": [{"site_under_the_outermost_atoms_Å": 0.0, "the_guest_lies": "in the site", "formation_energy_eV": {"rev-vdW-DF2": 0.33, "RPBE": 0.35, "BEEF-vdW": 0.37, "r²SCAN+rVV10": 0.49, "range": "0.16 eV, 42% of their mean size", "signs": "agree"}, "energy_over_that_at_3.9_Å_eV": {"rev-vdW-DF2": 0.19, "RPBE": 0.22, "BEEF-vdW": 0.2, "r²SCAN+rVV10": 0.24, "range": "0.05 eV, 24% of their mean size", "signs": "agree"}, "in_rev-vdW-DF2": {"move_off_the_site_Å": 0.25, "height_over_the_clean_face's_outermost_atoms_Å": -0.25, "nearest_neighbours_Å": {"Pd": [2.58, 2.58, 2.58, 2.58, 2.7, 2.7, 2.7, 2.7]}, "bader_charge_e": 0.22, "largest_move_of_a_film_atom_Å": 0.08, "it_and_its_neighbours_Å": "Ni 0.00 0.00 -0.25; Pd -1.95 0.00 -1.94; Pd 0.00 -1.95 -1.94; Pd 1.95 0.00 -1.94; Pd 0.00 1.95 -1.94; Pd 1.90 -1.90 0.01; Pd -1.90 -1.90 0.01; Pd -1.90 1.90 0.01; Pd 1.90 1.90 0.01"}}, {"site_under_the_outermost_atoms_Å": 1.9, "the_guest_lies": "in the site", "formation_energy_eV": {"rev-vdW-DF2": 0.2, "RPBE": 0.18, "BEEF-vdW": 0.23, "r²SCAN+rVV10": 0.3, "range": "0.12 eV, 53% of their mean size", "signs": "agree"}, "energy_over_that_at_3.9_Å_eV": {"rev-vdW-DF2": 0.05, "RPBE": 0.05, "BEEF-vdW": 0.06, "r²SCAN+rVV10": 0.05, "range": "0.01 eV, of values near zero", "signs": "agree"}, "in_rev-vdW-DF2": {"move_off_the_site_Å": 0.03, "height_over_the_clean_face's_outermost_atoms_Å": -1.96, "nearest_neighbours_Å": {"Pd": [2.7, 2.7, 2.7, 2.7, 2.71, 2.71, 2.71, 2.71, 2.73, 2.73, 2.73, 2.73]}, "bader_charge_e": 0.29, "largest_move_of_a_film_atom_Å": 0.07, "it_and_its_neighbours_Å": "Ni 0.00 0.00 -1.96; Pd -1.91 0.00 -0.06; Pd 1.91 0.00 -0.06; Pd 0.00 -1.91 -0.06; Pd 0.00 1.91 -0.06; Pd 0.00 -1.93 -3.87; Pd -1.93 0.00 -3.87; Pd 1.93 0.00 -3.87; Pd 0.00 1.93 -3.87; Pd -1.93 -1.93 -1.95; Pd 1.93 -1.93 -1.95; Pd -1.93 1.93 -1.95; Pd 1.93 1.93 -1.95"}}, {"site_under_the_outermost_atoms_Å": 3.9, "the_guest_lies": "in the site", "formation_energy_eV": {"rev-vdW-DF2": 0.15, "RPBE": 0.12, "BEEF-vdW": 0.17, "r²SCAN+rVV10": 0.25, "range": "0.13 eV, 75% of their mean size", "signs": "agree"}, "in_rev-vdW-DF2": {"move_off_the_site_Å": 0.02, "height_over_the_clean_face's_outermost_atoms_Å": -3.9, "nearest_neighbours_Å": {"Pd": [2.72, 2.72, 2.72, 2.72, 2.73, 2.73, 2.73, 2.73, 2.73, 2.73, 2.73, 2.73]}, "bader_charge_e": 0.27, "largest_move_of_a_film_atom_Å": 0.06, "it_and_its_neighbours_Å": "Ni 0.00 0.00 -3.90; Pd 0.00 -1.93 -1.99; Pd 0.00 1.93 -1.99; Pd 1.93 0.00 -1.99; Pd -1.93 0.00 -1.99; Pd -1.93 0.00 -5.83; Pd 1.93 0.00 -5.83; Pd 0.00 1.93 -5.83; Pd -1.93 -1.93 -3.90; Pd 1.93 -1.93 -3.90; Pd -1.93 1.93 -3.90; Pd 1.93 1.93 -3.90; Pd 0.00 -1.93 -5.83"}}], "doubts": ["Some of these results are doubtful; see the notes after them."], "notes_on_the_results": {"doubts": ["The state at 0.0 Å is 0.05 eV lower with spin in rev-vdW-DF2, with a moment of 5.1 μB. Every method's energy includes that gain, and the structure wasn't relaxed with it.", "The state at 3.9 Å is 0.07 eV lower with spin in rev-vdW-DF2, with a moment of 6.3 μB. Every method's energy includes that gain, and the structure wasn't relaxed with it."]}, "run_times": ["rev-vdW-DF2 single points on a crystal at several volumes in VASP, 2 runs (1 atoms): 356 to 374 s each on 16 vCPUs (AMD EPYC).", "RPBE single points on a crystal at several volumes in VASP, 2 runs (1 atoms): 25 to 41 s each on 16 vCPUs (AMD EPYC).", "BEEF-vdW single points on a crystal at several volumes in VASP, 2 runs (1 atoms): 225 to 380 s each on 16 vCPUs (AMD EPYC, Intel Xeon).", "r²SCAN+rVV10 single points on a crystal at several volumes in VASP, 2 runs (1 atoms): 84 to 106 s each on 16 vCPUs (AMD EPYC).", "a search with the learned potential PET-MAD, 4 runs (48 atoms): 42 to 73 s each on 16 vCPUs (AMD EPYC, Intel Xeon).", "rev-vdW-DF2 relaxation of a slab in VASP, with the learned potential PET-MAD choosing the steps, 5 runs (48 atoms): 476 to 902 s each on 16 vCPUs (AMD EPYC).", "rev-vdW-DF2 single point on a slab in VASP, with Bader's charges by critic2, 4 runs (48 atoms): 579 to 750 s each on 16 vCPUs (AMD EPYC, Intel Xeon).", "RPBE, BEEF-vdW and r²SCAN+rVV10 single points on a slab in VASP, 4 runs (48 atoms): 2,596 to 3,670 s each on 16 vCPUs (AMD EPYC, Intel Xeon).", "rev-vdW-DF2 test for spin in VASP, 4 runs (48 atoms): 1,107 to 4,427 s each on 16 vCPUs (AMD EPYC, Intel Xeon)."]}